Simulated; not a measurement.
{"formula": "Ti3V3Ir2", "space_group": "R32", "property": "magnetic ground state among collinear orders", "method": {"name": "r²SCAN", "program": "dft", "known_error": "On metals of V to Ni other than oxides and halides in our tests, it told rightly whether a magnet has a net moment or is an antiferromagnet in 82 of 96, made strong magnets' net moments 14% too large on average, and gave moments to 13 of 22 that have no magnetic order. Its competing phases and elements may have used one too. Put on one zero, their energies agreed within 0.13 meV per atom in nine of ten, but about one magnetic run in fifty ended in another state."}, "notes": ["The moments are spins alone, and a site's is that within a sphere whose radius is about 0.4 of its atom's shortest bond.", "The values with spin–orbit coupling rest on a further run, with no atom moved and the spins started along c. All the others leave it out.", "Plain r²SCAN's moments in the antiferromagnetic metals that we tested were about right where the measured ones are large, but 1 to 2 μB too high where those are about 2 μB or less. Plain r²SCAN also gives moments, small or large, to many metals that have no magnetic order."], "caution": "Some of these results are doubtful; see the notes after them.", "structure": {"cell": {"a": 6.913, "c": 8.427}, "sites": [["Ti", "9d", 0.7511, 0, 0], ["V", "9e", 0.2498, 0, 0.5], ["Ir", "6c", 0, 0, 0.2533]], "relaxed_in": "r²SCAN", "starting_structure": "a calculated one from the Open Quantum Materials Database"}, "values": {"magnetic_order": "antiferromagnetic", "kind_of_order_is_decided_in_this_method": true, "net_moment_μB_per_formula_unit": 0.0, "site_moments_μB": {"V": [0.72, -0.72]}, "with_spin_orbit": {"sizes_of_spin_moments_μB": {"V": 0.71}}, "without_it_on_the_same_k_points": {"sizes_of_spin_moments_μB": {"V": 0.73}}, "list_of_orders": [{"order": "the ground state's order (spins opposed in all of the V–V pairs at 2.97 Å, none at 3.00 Å, none at 4.54 Å, all at 4.56 Å and all at 4.87 Å)", "energy_meV_per_magnetic_atom": -11.9}, {"order": "spins opposed in none of the V–V pairs at 2.97 Å, none at 3.00 Å, all at 4.54 Å, all at 4.56 Å and 2/3 at 4.87 Å (0.6 μB on only 2/3 of the V)", "energy_meV_per_magnetic_atom": -5.9}, {"order": "spins opposed in 1/3 of the V–V pairs at 4.87 Å (0.5 μB on only 1/3 of the V)", "energy_meV_per_magnetic_atom": -1.4}, {"order": "no moments", "energy_meV_per_magnetic_atom": 0}]}, "ground_state": {"method": "r²SCAN", "program": "dft", "energy_above_hull_meV_per_atom": 58}, "notes_on_the_results": {"notes": ["By their coarse meshes of k-points, the list's energies can be several meV off.", "Spins are opposed in half of the V–V pairs at 2.99 Å. The spins form alternating (001) layers, 2.8 Å apart. Only some starts reach its moments, and DFT often gives such a metal moments that the real one lacks, so this one's may not be real.", "This is the lowest state found from nine collinear starts. The list's distances and energies, per V, are from rougher runs with fewer k-points, on the structure relaxed from parallel spins. With the two compared states relaxed and with the full k-points, this state lies 14.8 meV per V below the state without moments."]}}